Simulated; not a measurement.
{"formula": "CdAl4As4Se", "space_group": "R3m", "property": "phonon spectrum", "method": {"name": "harmonic phonons by finite displacements in r²SCAN", "program": "The DFT code for the forces and phonopy 4.13 for the dynamical matrices, with our own scripts for the force constants, their interpolation and the sums", "known_error": "In our tests of r²SCAN on insulators without moments, the highest optical frequency at Γ, without any longitudinal shift, was typically 1.3% from the measured one (91 crystals) and the entropy at 298 K 1.2% (62), with nine in ten within about 6 and 4%, but one soft polar mode was 30% too low. Those tests had phonopy's usual interpolation, and not this one, which hasn't been tested against measurement. It's least sure for the softest sound waves, which it can make too stiff or too soft, and so for the displacements, above all in layers, chains or molecules."}, "notes": ["The force constants are from frozen waves at 4 distinct wavevectors, on a superlattice that is at least 8 Å across.", "The LO–TO splitting is from Born charges and ε∞ found by perturbation theory with r²SCAN.", "The optical frequencies at Γ are without the shift of the longitudinal modes.", "On a superlattice under 10 Å across the displacements may be off by 5% or more, since it has few of the long waves on which they rest.", "The sums over the modes are given whether or not the crystal survives to each temperature, and leave out anharmonicity and thermal expansion.", "An instability between the calculated wavevectors could be missed, as could a weak one to a uniform strain.", "The Debye temperature is that of a Debye spectrum with the same mean frequency, and can lie far from the usual one, which rests on the sound waves.", "Wavevectors q are in the reciprocal axes of the conventional cell.", "The remaining notes are on the crystal's structure and ground state.", "The gap in r²SCAN is typically 20 to 30% too narrow, by our tests."], "structure": {"cell": {"a": 4.05, "c": 50.354}, "sites": [["Cd", "3a", 0, 0, 0], ["Al", "3a", 0, 0, 0.1964], ["Al", "3a", 0, 0, 0.4], ["Al", "3a", 0, 0, 0.5944], ["Al", "3a", 0, 0, 0.7982], ["As", "3a", 0, 0, 0.0512], ["As", "3a", 0, 0, 0.2455], ["As", "3a", 0, 0, 0.4491], ["As", "3a", 0, 0, 0.8473], ["Se", "3a", 0, 0, 0.642]], "relaxed_in": "r²SCAN", "starting_structure": "a calculated one, made by putting other elements into a structure from the Materials Project or the Crystallography Open Database and relaxing it with the learned potential PET-OMat"}, "values": {"has_imaginary_modes": false, "highest_frequency_cm-1": 399, "optical_frequencies_at_gamma_cm-1": [37, 37, 49, 49, 66, 66, 76, 76, 105, 116, 162, 162, 182, 198, 224, 342, 342, 345, 345, 348, 348, 352, 352, 353, 366, 375, 392], "highest_longitudinal_frequency_at_gamma_cm-1": 398, "frequencies_at_zone_boundary_cm-1": {"q = (0, 0, 3/2)": [24, 24, 26, 26, 50, 50, 54, 61, 67, 67, 76, 76, 148, 162, 162, 164, 208, 226, 342, 342, 344, 344, 349, 349, 352, 352, 364, 374, 385, 399], "q = (1/2, 0, 1/2)": [37, 57, 73, 83, 94, 101, 106, 108, 119, 124, 158, 174, 181, 198, 201, 208, 211, 220, 321, 323, 326, 327, 332, 332, 338, 340, 358, 361, 371, 381], "q = (0, 1/2, 1)": [37, 60, 75, 84, 91, 97, 103, 107, 120, 127, 161, 174, 178, 197, 202, 207, 212, 220, 321, 323, 325, 326, 333, 333, 337, 340, 357, 361, 368, 383]}, "dispersion_cm-1": {"(ζ, 0, 0)": {"ζ = 0": [0, 0, 0, 37, 38, 49, 49, 66, 66, 77, 77, 105, 116, 162, 167, 182, 198, 224, 342, 342, 345, 345, 348, 349, 352, 353, 366, 375, 388, 392], "ζ = 3/4*": [35, 52, 62, 63, 75, 80, 88, 95, 106, 127, 132, 144, 161, 168, 172, 184, 199, 218, 333, 334, 337, 338, 342, 342, 345, 351, 354, 368, 378, 385], "ζ = 3/2": [37, 60, 75, 84, 91, 97, 103, 107, 120, 127, 161, 174, 178, 197, 202, 207, 212, 220, 321, 323, 325, 326, 333, 333, 337, 340, 357, 361, 368, 383]}, "(ζ, ζ, 0)": {"ζ = 0": [0, 0, 0, 37, 38, 49, 49, 66, 66, 77, 77, 105, 116, 162, 167, 182, 198, 224, 342, 342, 345, 345, 348, 349, 352, 353, 366, 375, 388, 392], "ζ = 1/3*": [53, 66, 68, 104, 106, 109, 144, 145, 147, 153, 163, 171, 186, 196, 198, 198, 203, 213, 322, 323, 323, 331, 337, 340, 341, 343, 349, 351, 353, 354], "ζ = 1/2": [37, 60, 75, 84, 91, 97, 103, 107, 120, 127, 161, 174, 178, 197, 202, 207, 212, 220, 321, 323, 325, 326, 333, 333, 337, 340, 357, 361, 368, 383]}, "(0, 0, ζ)": {"ζ = 0": [0, 0, 0, 37, 37, 49, 49, 66, 66, 77, 77, 105, 117, 162, 162, 184, 199, 228, 342, 342, 345, 345, 348, 348, 352, 352, 364, 374, 385, 398], "ζ = 3/4*": [13, 13, 29, 34, 34, 50, 50, 66, 66, 76, 76, 85, 134, 162, 162, 175, 204, 227, 342, 342, 345, 345, 349, 349, 352, 352, 364, 374, 385, 398], "ζ = 3/2": [24, 24, 26, 26, 50, 50, 54, 61, 67, 67, 76, 76, 148, 162, 162, 164, 208, 226, 342, 342, 344, 344, 349, 349, 352, 352, 364, 374, 385, 399]}}, "density_of_states": {"bin_width_cm-1": 20, "percent_of_modes": [0, 2, 6, 5, 7, 8, 5, 4, 7, 8, 7, 0, 0, 0, 0, 0, 17, 14, 7, 2]}, "mean_frequency_cm-1": 216, "mean_frequency_by_element_cm-1": {"Cd": 103, "Al": 302, "As": 173, "Se": 154}, "debye_temperature_of_the_mean_frequency_K": 414, "widest_gap_cm-1": 92, "branch_groups": [{"branches": 18, "range_cm-1": [0, 228], "kinetic_energy_percent": {"As": 55, "Cd": 17, "Se": 16, "Al": 13}}, {"branches": 12, "range_cm-1": [320, 399], "kinetic_energy_percent": {"Al": 81, "As": 18}}], "zero_point_energy_meV_per_atom": 40.2, "vibrational_free_energy_meV_per_atom": {"50 K": 40, "100 K": 36, "200 K": 20, "298 K": -7, "600 K": -129, "1000 K": -349}, "vibrational_entropy_J_per_K_mol_atoms": {"50 K": 3.5, "100 K": 10.0, "200 K": 21.5, "298 K": 29.9, "600 K": 46.4, "1000 K": 58.9}, "isochoric_heat_capacity_J_per_K_mol_atoms": {"50 K": 6.2, "100 K": 12.8, "200 K": 19.9, "298 K": 22.4, "600 K": 24.2, "1000 K": 24.7}, "isochoric_specific_heat_at_298_K_J_per_g_K": 0.373, "mean_on_site_force_constant_N_per_m": {"Cd": 98, "Al": 160, "As": 169, "Se": 133}, "rms_displacement_along_one_axis_at_298_K_Å": {"Cd": 0.131, "Al": 0.095, "As": 0.09, "Se": 0.111}, "rms_displacement_along_one_axis_at_0_K_Å": {"Cd": 0.046, "Al": 0.052, "As": 0.042, "Se": 0.044}, "rms_displacement_by_axis_at_298_K_Å": {"Cd": {"c": 0.112, "perpendicular to c": 0.139}, "Al": {"c": 0.095, "perpendicular to c": 0.095}, "As": {"c": 0.091, "perpendicular to c": 0.09}, "Se": {"c": 0.092, "perpendicular to c": 0.12}}}, "ground_state": {"method": "r²SCAN", "program": "dft", "energy_above_hull_meV_per_atom": 11, "magnetic_order": "none"}, "notes_on_the_results": {"notes": ["For the interpolation, each force constant, apart from the dipoles' part, which is summed by Ewald's method, is shared among its pair's periodic images, with weights that fall as the seventh power of their distance, and the shares are then adjusted to meet Born and Huang's conditions of rotational invariance and zero stress. That leaves the modes at the superlattice's own wavevectors as they were calculated.", "The zone's boundary is listed only where a wave doubles the cell. The softest mode there has 34% of its kinetic energy on As, 32% on Cd, 21% on Se and 13% on Al, and moves the atoms mostly perpendicular to c.", "The dispersion's lines are in the reciprocal axes of the conventional cell, and run from Γ up to the wave that doubles the primitive cell. A point with * is interpolated, which is least sure for the lowest branches, and can make a real mode imaginary, or an imaginary one real. At ζ = 0 the longitudinal modes have their shift for that direction. On a superlattice under 10 Å across, a low mode with * can be off by half or more, as one was in our test of HfVGe."]}, "run_times": {"this_property": ["r²SCAN single point, 21 runs (10 atoms, 128 k-points): 31 to 70 s each on 4 vCPUs (AMD EPYC), summing to 22 min.", "r²SCAN single point, 50 runs (20 atoms, 64 k-points): 23 to 47 s each on 16 vCPUs, summing to 24 min.", "r²SCAN DFPT permittivity and Born charges with their ground state (10 atoms, 100 k-points, 675-point k-mesh for the density and further k-points of its own for the field's response): 51 s on 16 vCPUs (AMD EPYC).", "phonopy, phonon spectrum and thermal properties from given force constants (10 atoms): 2 s on 4 vCPUs (Intel Xeon).", "phonopy, phonon spectrum and thermal properties from given force constants (10 atoms): 15 s on 1 vCPU (Intel Xeon).", "phonopy, phonon density of states from given force constants (10 atoms): 6 s on 1 vCPU (Intel Xeon).", "phonopy, phonon dispersion from given force constants (10 atoms): 1 s on 1 vCPU (Intel Xeon).", "Together these used 8.2 vCPU-hours."]}}